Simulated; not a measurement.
{"formula": "Pd3AuBi", "space_group": "P2_1/m", "property": "Bader charges", "method": {"name": "r²SCAN, with Bader's analysis of the density", "program": "our DFT code", "known_error": "In our tests on over 100 crystals, our DFT code's and VASP's mean charges of an element differed by 0.01 e in the median, and by about 0.3 e at most, in perchlorates, where our DFT code's match a calculation with all the electrons."}, "notes": ["Sites are numbered by element in the order of the structure's list, and are given only where an element's atoms differ by 0.05 e or more.", "A Bader charge is not an oxidation state: in a salt it's usually smaller, and in an alloy it also counts how the atoms share the space.", "Our own script averages the atoms' charges, and gives any maximum of the density on a bond between two like atoms of a non-metal or metalloid to those atoms.", "Electrons between the atoms, as in an electride, count as an atom's unless the density has a maximum there.", "The values leave out spin–orbit coupling."], "structure": {"cell": {"a": 5.166, "b": 4.661, "c": 7.63, "beta": 108.67}, "sites": [["Pd", "2e", 0.038, 0.25, 0.3971], ["Pd", "2e", 0.4302, 0.25, 0.2024], ["Pd", "2e", 0.8366, 0.25, 0.9954], ["Au", "2e", 0.6357, 0.25, 0.5881], ["Bi", "2e", 0.2313, 0.25, 0.804]], "relaxed_in": "r²SCAN", "starting_structure": "a calculated one from the Alexandria database"}, "values": {"mean_charges_e": {"Pd": -0.15, "Au": -0.22, "Bi": 0.68}, "charges_of_unlike_sites_e": {"Pd1": -0.11, "Pd2": -0.13, "Pd3": -0.21}, "mean_basin_volumes_Å3": {"Pd": 16.5, "Au": 18.4, "Bi": 19.1}}, "ground_state": {"method": "r²SCAN", "program": "our DFT code", "energy_above_hull_meV_per_atom": 23, "magnetic_order": "none"}, "notes_on_the_results": {"notes": ["The remaining notes are on the crystal's structure and ground state.", "The crystal's relaxation began in space group P-1 with 10 atoms in the primitive cell, and ended within 0.03 Å of the higher symmetry of space group P2_1/m."]}, "run_times": {"this_property": ["Our DFT code, r²SCAN single point with Bader charges (10 atoms, 490 k-points): 19 s on 16 vCPUs (AMD EPYC)."]}}